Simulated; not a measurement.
{"material": "HfS₂ on SbI₃", "family": "stacked monolayers of unlike semiconductors", "design": {"first": "SbI3", "second": "HfS2"}, "what": "The band offsets of one monolayer on another. The barrier for an electron is the second sheet's conduction edge less the first's, and for a hole the first's valence edge less the second's. Where a sheet's two faces are of different elements, the one named last faces the other sheet. A polar sheet's free structure may be given either way up. No sheet's stability was tested. Structures are Cartesian, in Å.", "method": "Each free sheet is relaxed in r²SCAN+rVV10 within its structure type, after a rough relaxation in PBEsol. Its band edges against the vacuum are HSE06's, with r²SCAN's shift by spin–orbit coupling. A slightly strained common cell, relaxed in r²SCAN+rVV10, adds the dipole that joining makes. It stands for a twisted or incommensurate stack, on which the spacing and binding depend. The sheets' mixing of states and screening of each other are left out, as are excitons, and an alloy is one ordered cell. All is in VASP, without spin polarisation.", "check_against_measurements": {"summary": "No barrier for electrons was scored against a measurement in this family. Five between dichalcogenides of Mo, W or Pt were missed by 0.07 eV on average (Baranowski 2017, Li 2021, Catanzaro 2023, Zhao 2024, Zhang 2025). The one that was found for another sheet, from MoS₂ into BN, is converted from two measurements for holes that disagree (Xing 2020, Huberich 2026), and the calculation is 1.3 eV under their mean. The barrier for holes failed its check, mostly through doubtful measurements that it missed by up to 2.8 eV, as from WSe₂ into SnS₂ (Zribi 2019). It was 0.4 to 0.5 eV too small into BN from three dichalcogenides (Ulstrup 2019, Sushko 2020, Magorrian 2022), and 0.4 too large from MoSe₂ into PbI₂ (Xiao 2020). From WS₂ into GaS it is 0.97 eV, against 0.58 for stoichiometric GaS and 0.92 for a sulphur-poor film (Lu 2021). The least change below is a guess from those misses. No binding energy was checked.", "properties": {"barrier for electrons": {"bar": "unchecked", "least_change_taken_as_resolved": "0.6 eV"}}, "failed": {"barrier for holes": "an error in a change of 1.12 eV, against a bar of 0.35 and 1.07 for predicting no change, mostly through three doubtful measurements among nine"}}, "caution": "Some of these results are doubtful; see the notes after them.", "first": {"name": "SbI3", "formula": "SbI3", "structure_type": "a honeycomb of octahedra, like BiI₃", "edges_against_the_facing_vacuum_eV": {"r2SCAN": {"valence": -6.303, "conduction": -3.848}, "HSE06": {"valence": -6.57, "conduction": -3.783}, "HSE06_with_spin_orbit_shift": {"valence": -6.431, "conduction": -4.015}}, "edges_in_this_cell's_zone": ["0.33 Å⁻¹ from Γ", "Γ"], "gap_eV": 2.416, "least_direct_gap_eV": 2.592, "vacuum_rise_from_far_to_facing_side_eV": 0.0, "before_relaxing": {"symbols": ["I", "I", "I", "Sb", "I", "I", "Sb", "I"], "cell": [[7.034205, 0.0, 0.0], [-3.517102, 6.0918, 0.0], [0.0, 0.0, 17.204883]], "positions": [[1.172367, 2.0306, 7.0], [2.344735, 0.0, 10.204883], [4.68947, -0.0, 7.0], [0.0, 4.0612, 8.602441], [2.344735, 4.0612, 10.204883], [-2.344735, 4.0612, 7.0], [3.517102, 2.0306, 8.602441], [-1.172367, 2.0306, 10.204883]]}, "relaxed": {"symbols": ["I", "I", "I", "Sb", "I", "I", "Sb", "I"], "cell": [[7.439989, 0.0, 0.0], [-3.719994, 6.443219, 0.0], [0.0, 0.0, 17.555142]], "positions": [[1.267696, 2.195714, 7.0], [2.535392, 0.0, 10.555142], [4.904597, 0.0, 7.0], [0.0, 4.295479, 8.777571], [2.452298, 4.247505, 10.555142], [-2.452298, 4.247505, 7.0], [3.719994, 2.14774, 8.777571], [-1.267696, 2.195714, 10.555142]]}}, "second": {"name": "HfS2", "formula": "HfS2", "structure_type": "octahedra, like CdI₂", "edges_against_the_facing_vacuum_eV": {"r2SCAN": {"valence": -6.692, "conduction": -5.065}, "HSE06": {"valence": -6.999, "conduction": -4.911}, "HSE06_with_spin_orbit_shift": {"valence": -6.925, "conduction": -4.918}}, "edges_in_this_cell's_zone": ["Γ", "M"], "gap_eV": 2.007, "least_direct_gap_eV": 2.883, "vacuum_rise_from_far_to_facing_side_eV": 0.0, "before_relaxing": {"symbols": ["S", "Hf", "S"], "cell": [[3.6465, 0.0, 0.0], [-1.82325, 3.157962, 0.0], [0.0, 0.0, 16.877623]], "positions": [[-0.0, 2.105308, 7.0], [0.0, 0.0, 8.438812], [1.82325, 1.052654, 9.877623]]}, "relaxed": {"symbols": ["S", "Hf", "S"], "cell": [[3.628752, 0.0, 0.0], [-1.814376, 3.142591, 0.0], [0.0, 0.0, 16.875097]], "positions": [[-0.0, 2.095061, 7.0], [-0.0, 0.0, 8.437548], [1.814376, 1.04753, 9.875097]]}}, "alignment": "type II, with electrons in HfS₂ and holes in SbI₃, 1.59 eV apart", "barriers_from_first_into_second_eV": {"electron": -0.823, "hole": 0.414}, "stack": {"principal_strains": [[0.0077, 0.0077], [-0.0075, -0.0075]], "spacing_A": 3.543, "rigid_binding_meV_per_A2": 11.19, "rise_of_second_sheet_by_the_dipole_eV": 0.079, "before_relaxing": {"symbols": ["I", "I", "I", "Sb", "I", "I", "Sb", "I", "I", "I", "I", "Sb", "I", "I", "Sb", "I", "I", "I", "I", "Sb", "I", "I", "Sb", "I", "S", "Hf", "S", "S", "Hf", "S", "S", "Hf", "S", "S", "Hf", "S", "S", "Hf", "S", "S", "Hf", "S", "S", "Hf", "S", "S", "Hf", "S", "S", "Hf", "S", "S", "Hf", "S", "S", "Hf", "S", "S", "Hf", "S", "S", "Hf", "S"], "cell": [[12.985419, 0.0, 0.0], [-6.492711, 11.245703, 0.0], [0.0, 0.0, 23.967239]], "positions": [[2.212579, 6.219702, 7.0], [-1e-06, 4.942269, 10.555142], [-0.0, 2.554866, 7.0], [4.328472, 7.497136, 8.777571], [4.28013, 5.026002, 10.555142], [4.280129, 9.96827, 7.0], [2.164236, 3.748568, 8.777571], [2.212578, 8.774569, 10.555142], [-4.280131, 9.96827, 7.0], [6.492708, 8.690837, 10.555142], [6.492709, 6.303434, 7.0], [4.328473, 0.0, 8.777571], [-2.21258, 8.774569, 10.555142], [4.28013, 2.471134, 7.0], [-4.328473, 7.497136, 8.777571], [2.212579, 1.277433, 10.555142], [8.705288, 2.471135, 7.0], [6.492709, 1.193701, 10.555142], [-1e-06, 10.052001, 7.0], [-2.164237, 3.748568, 8.777571], [10.772839, 1.277434, 10.555142], [-2.21258, 6.219702, 7.0], [8.656946, 1e-06, 8.777571], [8.705288, 5.026001, 10.555142], [9.299905, 1.323405, 16.967239], [10.798222, 2.765162, 15.529691], [8.800466, 3.341865, 14.092142], [6.802709, 3.918567, 16.967239], [8.301026, 5.360324, 15.529691], [6.30327, 5.937027, 14.092142], [5.803831, 0.458351, 16.967239], [7.302148, 1.900108, 15.529691], [5.304392, 2.476811, 14.092142], [4.305513, 6.51373, 16.967239], [5.80383, 7.955487, 15.529691], [3.806074, 8.53219, 14.092142], [3.306635, 3.053513, 16.967239], [4.804952, 4.49527, 15.529691], [2.807196, 5.071973, 14.092142], [-4.184954, 10.839, 16.967239], [3.806074, 1.035054, 15.529691], [1.808318, 1.611757, 14.092142], [1.808316, 9.108892, 16.967239], [3.306634, 10.550649, 15.529691], [1.308877, 11.127352, 14.092142], [0.809438, 5.648676, 16.967239], [2.307756, 7.090433, 15.529691], [0.309999, 7.667135, 14.092142], [-0.18944, 2.188459, 16.967239], [1.308878, 3.630216, 15.529691], [-0.688879, 4.206919, 14.092142], [5.304391, 9.973946, 16.967239], [0.31, 0.17, 15.529691], [11.297662, 0.746703, 14.092142], [-1.687758, 8.243838, 16.967239], [-0.18944, 9.685595, 15.529691], [-2.187197, 10.262298, 14.092142], [10.298783, 4.783621, 16.967239], [-1.188318, 6.225378, 15.529691], [-3.186075, 6.802081, 14.092142], [7.801587, 7.378784, 16.967239], [-3.685514, 8.820541, 15.529691], [7.302148, 9.397244, 14.092142]]}, "relaxed": {"symbols": ["I", "I", "I", "Sb", "I", "I", "Sb", "I", "I", "I", "I", "Sb", "I", "I", "Sb", "I", "I", "I", "I", "Sb", "I", "I", "Sb", "I", "S", "Hf", "S", "S", "Hf", "S", "S", "Hf", "S", "S", "Hf", "S", "S", "Hf", "S", "S", "Hf", "S", "S", "Hf", "S", "S", "Hf", "S", "S", "Hf", "S", "S", "Hf", "S", "S", "Hf", "S", "S", "Hf", "S", "S", "Hf", "S"], "cell": [[12.985419, 0.0, 0.0], [-6.492711, 11.245703, 0.0], [0.0, 0.0, 23.983718]], "positions": [[2.21913, 6.211934, 7.000596], [0.00936, 4.939032, 10.528622], [-0.000773, 2.56462, 7.002072], [4.332845, 7.497976, 8.769492], [4.278877, 5.0308, 10.536006], [4.27206, 9.962755, 7.001739], [2.165613, 3.754005, 8.764367], [2.214537, 8.782804, 10.539745], [-4.271243, 9.96387, 7.001401], [6.483969, 8.676193, 10.536673], [6.491265, 6.312954, 7.001314], [4.327174, 0.001248, 8.76634], [-2.222511, 8.77221, 10.53912], [4.273225, 2.464671, 7.0006], [-4.325166, 7.493613, 8.769101], [2.227433, 1.275152, 10.525039], [8.71443, 2.468324, 7.00151], [6.491834, 1.183581, 10.54169], [0.002435, 10.060624, 7.0], [-2.167273, 3.745887, 8.765798], [10.760199, 1.288981, 10.531357], [-2.222395, 6.217016, 7.001147], [8.652161, -0.002481, 8.768382], [8.712664, 5.032382, 10.541601], [9.298047, 1.322902, 16.977883], [10.79729, 2.764603, 15.532469], [8.800547, 3.3409, 14.074513], [6.803059, 3.919333, 16.977055], [8.301167, 5.360716, 15.525746], [6.304657, 5.937458, 14.070859], [5.805549, 0.458668, 16.976814], [7.302978, 1.900089, 15.525467], [5.303191, 2.479937, 14.072713], [4.305796, 6.513458, 16.977361], [5.803933, 7.955017, 15.527872], [3.810556, 8.531822, 14.076263], [3.310119, 3.05412, 16.980544], [4.804808, 4.495413, 15.527165], [2.802612, 5.070867, 14.079395], [-4.181867, 10.839645, 16.982787], [3.806715, 1.036144, 15.530158], [1.804285, 1.613713, 14.094507], [1.807494, 9.105155, 16.977309], [3.306221, 10.547915, 15.528444], [1.311334, 11.126118, 14.075302], [0.808796, 5.651945, 16.977896], [2.307932, 7.089512, 15.524915], [0.308226, 7.665433, 14.068889], [-0.191639, 2.189176, 16.983718], [1.307777, 3.631256, 15.533868], [-0.693155, 4.203779, 14.088364], [5.301897, 9.970881, 16.981324], [0.310041, 0.169383, 15.538916], [11.301522, 0.743188, 14.089637], [-1.684875, 8.244652, 16.979158], [-0.188911, 9.686004, 15.524323], [-2.187683, 10.267853, 14.078197], [-2.689472, 4.783959, 16.980053], [-1.190055, 6.225927, 15.528045], [-3.186193, 6.804844, 14.074274], [7.801474, 7.378883, 16.977146], [-3.683985, 8.821476, 15.529306], [7.305789, 9.400796, 14.084068]]}}, "notes_on_the_results": {"warnings": ["One barrier is too near zero for this method to settle the type of alignment."]}, "run_times": ["r²SCAN+rVV10 relaxation of a free sheet in VASP, on 5×5 k-points (8 atoms): 1,264 s on 16 vCPUs (Intel Xeon).", "r²SCAN and HSE06 bands of a free sheet in VASP, on 6×6 k-points (8 atoms): 118 s on 60 vCPUs (AMD EPYC).", "r²SCAN bands of a free sheet with spin–orbit coupling in VASP, on 6×6 k-points (8 atoms): 300 s on 60 vCPUs (Intel Xeon).", "r²SCAN+rVV10 relaxation of a free sheet in VASP, on 9×9 k-points (3 atoms): 265 s on 16 vCPUs (Intel Xeon).", "r²SCAN and HSE06 bands of a free sheet in VASP, on 18×18 k-points (3 atoms): 206 s on 16 vCPUs (Intel Xeon).", "r²SCAN bands of a free sheet with spin–orbit coupling in VASP, on 36×36 k-points (3 atoms): 525 s on 16 vCPUs (AMD EPYC).", "r²SCAN+rVV10 search for the stack's spacing in VASP, on 2×2 k-points (63 atoms): 371 s on 60 vCPUs (Intel Xeon).", "r²SCAN+rVV10 relaxation of the stack in VASP, on 2×2 k-points (63 atoms): 1,079 s on 60 vCPUs (Intel Xeon).", "r²SCAN+rVV10 energy and dipole of the stack in VASP, on 2×2 k-points (63 atoms): 505 s on 60 vCPUs (Intel Xeon).", "r²SCAN+rVV10 energy and dipole of the stack's lower sheet in VASP, on 2×2 k-points (24 atoms): 275 s on 60 vCPUs (AMD EPYC).", "r²SCAN+rVV10 energy and dipole of the stack's upper sheet in VASP, on 2×2 k-points (39 atoms): 6,329 s on 60 vCPUs (AMD EPYC)."]}